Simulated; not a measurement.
{"formula": "MgHg3Te4", "space_group": "P-43m", "property": "quasiparticle band gap", "method": {"name": "G₀W₀ from r²SCAN, without phonons or spin–orbit coupling, but for the values that name the coupling", "program": "dft", "known_error": "In our tests on 16 semiconductors with heavy atoms, none an oxide, G₀W₀ from r²SCAN missed the measured band gap by 0.2 eV on average without spin–orbit coupling, and by 0.13 with it."}, "notes": ["For the gap with spin–orbit coupling, each band edge is moved as the coupling moves it in r²SCAN.", "The DFT code gives the quasiparticle levels, and our own scripts extrapolate them in plane waves and k-points and interpolate them onto a denser mesh of k-points.", "The remaining notes are on the crystal's structure and ground state.", "The ground state's two gaps alone don't show whether spin–orbit coupling has inverted the bands."], "values": {"band_gap_eV": 0.8, "gap_type": "direct", "valence_top_at": "Γ", "conduction_bottom_at": "Γ", "least_direct_gap_eV": 0.8, "numerical_error_eV": 0.06, "quasiparticle_weight_at_valence_top": 0.73, "quasiparticle_weight_at_conduction_bottom": 0.75, "gap_between_the_same_states_in_r²SCAN_eV": 0.4, "gap_between_the_same_states_with_bare_exchange_eV": 4.9, "band_gap_with_spin_orbit_eV": 0.56, "least_direct_gap_with_spin_orbit_eV": 0.56}, "structure": {"cell": {"a": 6.504}, "sites": [["Mg", "1a", 0, 0, 0], ["Hg", "3c", 0, 0.5, 0.5], ["Te", "4e", 0.2473, 0.2473, 0.2473]], "relaxed_in": "r²SCAN+rVV10", "starting_structure": "a calculated one, made by putting other elements into a structure from the Materials Project or the Crystallography Open Database and relaxing it with the learned potential PET-OMat"}, "ground_state": {"method": "r²SCAN+rVV10", "program": "dft", "energy_above_hull_meV_per_atom": 13, "band_gap_eV": 0.37, "band_gap_with_spin_orbit_eV": 0.13, "magnetic_order": "none"}, "notes_on_the_results": {"notes": ["G₀W₀ starts from r²SCAN without rVV10, whose gap on this structure is 0.40 eV.", "On 125 k-points, with the screening and the empty bands cut off at 100 eV, G₀W₀'s gap is an unconverged 0.74 eV. Extrapolating the mesh, from 54 and 125 points, changes that by +0.03 eV. Extrapolating the basis, by runs with harder PAW files and cutoffs of up to 260 eV on a coarser mesh, and by a remainder that is fitted to higher cutoffs in small cells, changes it by +0.03 eV. The numerical error is about ±0.06 eV, mostly from the basis.", "With the coupling, r²SCAN's least direct gap is 0.16 eV. Its bands are taken not to be inverted, since the states on the gap's two sides don't exchange their weights on the elements."]}, "run_times": {"this_property": ["G₀W₀@r²SCAN quasiparticle energies with their ground state, 2 runs (8 atoms): 39 s (54 k-points, 692 bands, 100 eV screening cutoff) and 45 s (4 k-points, 2,686 bands, 260 eV screening cutoff) on 16 vCPUs (Intel Xeon).", "G₀W₀@r²SCAN quasiparticle energies with their ground state (8 atoms, 5×5×5 k-mesh, 692 bands, 100 eV screening cutoff): 82 s on 60 vCPUs (AMD EPYC).", "G₀W₀@r²SCAN quasiparticle energies with their ground state, 3 runs (8 atoms, 4 k-points): from 10 s (692 bands, 100 eV screening cutoff) to 37 s (1,391 bands, 165 eV screening cutoff) on 4 vCPUs (Intel Xeon), summing to 67 s.", "r²SCAN+rVV10 single point with band energies, 2 runs (8 atoms, 5×5×5 k-mesh): 6 s (bands at 1 k-point) and 16 s (bands at 6 k-points) on 4 vCPUs.", "r²SCAN single point, 2 runs (8 atoms): 5 s (32 k-points) and 10 s (128 k-points) on 4 vCPUs (Intel Xeon 6975P-C).", "r²SCAN single point with band energies, 4 runs (8 atoms): from 8 s (5×5×5 k-mesh, bands at 1 k-point) to 26 s (5×5×5 k-mesh, bands at 36 k-points) on 4 vCPUs (Intel Xeon), summing to 55 s.", "r²SCAN+SOC single point with band energies (8 atoms, 54 k-points, with a search for the band edges over many further k-points): 3 s on one H100 GPU.", "r²SCAN+SOC single point with band energies (8 atoms, 54 k-points, bands at 6 k-points): 32 s on 4 vCPUs (Intel Xeon).", "Together these used 2.0 vCPU-hours and 3 s of an H100."]}}